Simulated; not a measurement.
{"formula": "RbFeCr2O8", "space_group": "Pnma", "property": "electric field gradients and quadrupole couplings", "method": {"name": "r²SCAN+U (U = 2.5 eV on Fe and 1 eV on Cr)", "program": "dft", "known_error": "In our tests on 74 crystals, none a known magnet or with a U, 83 quadrupole couplings lay typically 10% from the measured ones, but small ones can be far off, and in four salts with nearly degenerate d orbitals Fe's Mössbauer splittings were mostly 1.6 to 3 times too large."}, "notes": ["The gradients are for atoms at rest. Vzz is the tensor's principal value of largest size. A coupling is the size of eQVzz/h, for the isotope's tabulated quadrupole moment Q (Stone, IAEA, INDC(NDS)-0833, 2021). A site's number counts its element's sites in the structure's order.", "The gradients are those of the magnetic state, whose order, uneven filling of the orbitals or slight distortion can give a site a gradient or an asymmetry that the structure's symmetry forbids. Where it makes a site's atoms differ, the largest is given. An NQR line leaves out the hyperfine field of that order, which would split it.", "The remaining notes are on the crystal's structure and ground state.", "In our tests on oxides, the gap in r²SCAN with a U missed measured ones by 0.5 eV on average, and was about as often too wide as too narrow.", "r²SCAN+U can choose the wrong magnetic order, or give one to a crystal that really has none."], "caution": "Some of these results are doubtful; see the notes after them.", "structure": {"cell": {"a": 14.593, "b": 5.467, "c": 8.803}, "sites": [["Rb", "4c", 0.1221, 0.25, 0.0487], ["Fe", "4c", 0.1576, 0.25, 0.506], ["Cr", "4c", 0.3373, 0.25, 0.2545], ["Cr", "4c", 0.4359, 0.25, 0.8155], ["O", "4c", 0.0298, 0.25, 0.5822], ["O", "4c", 0.2862, 0.25, 0.4239], ["O", "4c", 0.4448, 0.25, 0.28], ["O", "4c", 0.4594, 0.25, 0.6379], ["O", "8d", 0.1259, 0.5029, 0.3536], ["O", "8d", 0.1941, 0.5041, 0.6576]], "relaxed_in": "r²SCAN+U (U = 2.5 eV on Fe and 1 eV on Cr)", "starting_structure": "a calculated one from the Materials Project"}, "values": {"sites": {"Rb": {"Vzz_1e21_V_per_m2": -1.68, "asymmetry": 0.97, "isotope": "87Rb", "quadrupole_coupling_size_MHz": 5.41, "highest_NQR_line_MHz": 3.1}, "Fe": {"Vzz_1e21_V_per_m2": 0.78, "asymmetry": 0.24}, "Cr1": {"Vzz_1e21_V_per_m2": -0.67, "asymmetry": 0.51, "isotope": "53Cr", "quadrupole_coupling_size_MHz": 2.45, "highest_NQR_line_MHz": 1.28}, "Cr2": {"Vzz_1e21_V_per_m2": 0.57, "asymmetry": 0.9, "isotope": "53Cr", "quadrupole_coupling_size_MHz": 2.08, "highest_NQR_line_MHz": 1.17}, "O1": {"Vzz_1e21_V_per_m2": 4.83, "asymmetry": 0.56, "isotope": "17O", "quadrupole_coupling_size_MHz": 2.99, "highest_NQR_line_MHz": 0.851}, "O2": {"Vzz_1e21_V_per_m2": 5.32, "asymmetry": 0.34, "isotope": "17O", "quadrupole_coupling_size_MHz": 3.29, "highest_NQR_line_MHz": 0.966}, "O3": {"Vzz_1e21_V_per_m2": 1.47, "asymmetry": 0.91, "isotope": "17O", "quadrupole_coupling_size_MHz": 0.907, "highest_NQR_line_MHz": 0.243}, "O4": {"Vzz_1e21_V_per_m2": 2.71, "asymmetry": 0.13, "isotope": "17O", "quadrupole_coupling_size_MHz": 1.68, "highest_NQR_line_MHz": 0.502}, "O5": {"Vzz_1e21_V_per_m2": 5.52, "asymmetry": 0.17, "isotope": "17O", "quadrupole_coupling_size_MHz": 3.42, "highest_NQR_line_MHz": 1.02}, "O6": {"Vzz_1e21_V_per_m2": 4.81, "asymmetry": 0.46, "isotope": "17O", "quadrupole_coupling_size_MHz": 2.97, "highest_NQR_line_MHz": 0.86}}}, "ground_state": {"method": "r²SCAN+U", "program": "dft", "energy_above_hull_meV_per_atom": 0, "magnetic_order": "antiferromagnetic"}, "notes_on_the_results": {"notes": ["Where the asymmetry is near 1, Vzz's sign and axis say little."]}, "run_times": {"this_property": ["r²SCAN+U single point with electric field gradients (48 atoms, 60 k-points, spin-polarised): 2.5 min on 16 vCPUs (AMD EPYC)."]}}